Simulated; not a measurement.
{"series": "Core levels after adsorption of the compounds SiX4 on bare CoSi₂(111), ending in a Si–Co–Si trilayer", "what_changes": "the ligands", "about": "These values are gathered from the members' own records, and the series may have further members that aren't given here. A pair of members is compared in the methods that have both. The methods disagree on it if two put it in opposite orders, each by more than any stated margin, and it's otherwise too close to tell if one is within that margin. Signs are counted likewise. A percentage is null where the mean size is within the margin. Agreement between methods doesn't show that they're right.", "quantities": [{"quantity": "Si 2p3/2 binding energy from the Fermi level, in eV", "methods_and_checks": ["Plane-wave PAW DFT in VASP 6.6.1, as the difference of total energies with and without a core hole, corrected on a surface for the hole's periodic images. Each functional takes the same structure, which r²SCAN+rVV10 in our DFT code relaxed, mostly from a learned potential's proposal. Each element's binding energies are tied to one measured line, so the functionals' agreement on their size shows little, and it's their changes between members that test them. The runs have a frozen core, and on our test molecules r²SCAN's 2p shifts of Al, Si, P and S were on average 6 to 7% larger than all-electron PySCF's, by up to 0.6 eV, and some metals' were off by as large a share or more. A small shift whose initial- and final-state parts nearly cancel can be off by a larger one. A member with unlike atoms of an element gives the sort that its note names. Unless the quantity names an element, that atom can be of another element from one member to the next, as the one that binds comes first. Outside metals each face has its own zero, its vacuum level, so a change of binding energy between faces includes that of their potentials, and spectra wouldn't show it as it stands. Members can differ in their site and coverage, and their own records have the known errors."], "members": [{"member": "SiI4", "note": "2p3/2 of Si in SiI4, bonded to 4 I, and to Si of the surface; its sort is unchecked against measurements", "r²SCAN": 100.87, "RPBE": 100.83, "PBEsol": 100.94}, {"member": "Si(OEt)4", "note": "2p3/2 of Si in Si(OEt)4, bonded to 4 O, and to Co of the surface; its sort is unchecked against measurements", "r²SCAN": 102.34, "RPBE": 102.24, "PBEsol": 102.21}], "agreement": {"margin": 0.1, "all methods": {"on_each_member's_sign": {"agree": 2, "disagree": 0}, "on_each_pair's_order": {"agree": 1, "disagree": 0}}, "RPBE against r²SCAN": {"on_each_member's_sign": {"agree": 2, "disagree": 0}, "on_each_pair's_order": {"agree": 1, "disagree": 0}, "mean_difference": -0.07, "mean_absolute_difference_as_percent_of_the_mean_size": 0.1, "mean_absolute_difference_in_changes_between_members_as_percent_of_their_mean_size": 4.1}, "PBEsol against r²SCAN": {"on_each_member's_sign": {"agree": 2, "disagree": 0}, "on_each_pair's_order": {"agree": 1, "disagree": 0}, "mean_difference": -0.03, "mean_absolute_difference_as_percent_of_the_mean_size": 0.1, "mean_absolute_difference_in_changes_between_members_as_percent_of_their_mean_size": 13.6}}}, {"quantity": "shift of the named atom's line from the free molecule's, in eV", "methods_and_checks": ["Plane-wave PAW DFT in VASP 6.6.1, as the difference of total energies with and without a core hole, corrected on a surface for the hole's periodic images. Each functional takes the same structure, which r²SCAN+rVV10 in our DFT code relaxed, mostly from a learned potential's proposal. Each element's binding energies are tied to one measured line, so the functionals' agreement on their size shows little, and it's their changes between members that test them. The runs have a frozen core, and on our test molecules r²SCAN's 2p shifts of Al, Si, P and S were on average 6 to 7% larger than all-electron PySCF's, by up to 0.6 eV, and some metals' were off by as large a share or more. A small shift whose initial- and final-state parts nearly cancel can be off by a larger one. A member with unlike atoms of an element gives the sort that its note names. Unless the quantity names an element, that atom can be of another element from one member to the next, as the one that binds comes first. Outside metals each face has its own zero, its vacuum level, so a change of binding energy between faces includes that of their potentials, and spectra wouldn't show it as it stands. Members can differ in their site and coverage, and their own records have the known errors."], "members": [{"member": "SiI4", "note": "2p3/2 of Si in SiI4, bonded to 4 I, and to Si of the surface; counted from free SiI4's Si bonded to 4 I; its sort is unchecked against measurements", "r²SCAN": -2.63, "RPBE": -2.62, "PBEsol": -2.58}, {"member": "Si(OEt)4", "note": "2p3/2 of Si in Si(OEt)4, bonded to 4 O, and to Co of the surface; counted from free Si(OEt)4's Si bonded to 4 O; its sort is unchecked against measurements", "r²SCAN": 0.13, "RPBE": -0.01, "PBEsol": 0.06}], "agreement": {"margin": 0.1, "all methods": {"on_each_member's_sign": {"agree": 1, "disagree": 0, "too_close_to_tell": 1}, "on_each_pair's_order": {"agree": 1, "disagree": 0}}, "RPBE against r²SCAN": {"on_each_member's_sign": {"agree": 1, "disagree": 0, "too_close_to_tell": 1}, "on_each_pair's_order": {"agree": 1, "disagree": 0}, "mean_difference": -0.065, "mean_absolute_difference_as_percent_of_the_mean_size": 5.4, "mean_absolute_difference_in_changes_between_members_as_percent_of_their_mean_size": 5.4}, "PBEsol against r²SCAN": {"on_each_member's_sign": {"agree": 1, "disagree": 0, "too_close_to_tell": 1}, "on_each_pair's_order": {"agree": 1, "disagree": 0}, "mean_difference": -0.01, "mean_absolute_difference_as_percent_of_the_mean_size": 4.3, "mean_absolute_difference_in_changes_between_members_as_percent_of_their_mean_size": 4.3}}}, {"quantity": "shift from the substrate's own line, of a surface atom that the species has changed, in eV", "methods_and_checks": ["Plane-wave PAW DFT in VASP 6.6.1, as the difference of total energies with and without a core hole, corrected on a surface for the hole's periodic images. Each functional takes the same structure, which r²SCAN+rVV10 in our DFT code relaxed, mostly from a learned potential's proposal. Each element's binding energies are tied to one measured line, so the functionals' agreement on their size shows little, and it's their changes between members that test them. The runs have a frozen core, and on our test molecules r²SCAN's 2p shifts of Al, Si, P and S were on average 6 to 7% larger than all-electron PySCF's, by up to 0.6 eV, and some metals' were off by as large a share or more. A small shift whose initial- and final-state parts nearly cancel can be off by a larger one. A member with unlike atoms of an element gives the sort that its note names. Unless the quantity names an element, that atom can be of another element from one member to the next, as the one that binds comes first. Outside metals each face has its own zero, its vacuum level, so a change of binding energy between faces includes that of their potentials, and spectra wouldn't show it as it stands. Members can differ in their site and coverage, and their own records have the known errors."], "members": [{"member": "SiI4", "note": "2p3/2 of surface Co bonded to 7 Si, and to I of the species; its sort is unchecked against measurements", "r²SCAN": -0.27, "RPBE": -0.27, "PBEsol": -0.25}, {"member": "Si(OEt)4", "note": "2p3/2 of surface Co bonded to 7 Si, and to Si of the species; its sort is unchecked against measurements", "r²SCAN": 0.33, "RPBE": 0.3, "PBEsol": 0.29}], "agreement": {"margin": 0.1, "all methods": {"on_each_member's_sign": {"agree": 2, "disagree": 0}, "on_each_pair's_order": {"agree": 1, "disagree": 0}}, "RPBE against r²SCAN": {"on_each_member's_sign": {"agree": 2, "disagree": 0}, "on_each_pair's_order": {"agree": 1, "disagree": 0}, "mean_difference": -0.015, "mean_absolute_difference_as_percent_of_the_mean_size": 5.0, "mean_absolute_difference_in_changes_between_members_as_percent_of_their_mean_size": 5.0}, "PBEsol against r²SCAN": {"on_each_member's_sign": {"agree": 2, "disagree": 0}, "on_each_pair's_order": {"agree": 1, "disagree": 0}, "mean_difference": -0.01, "mean_absolute_difference_as_percent_of_the_mean_size": 10.0, "mean_absolute_difference_in_changes_between_members_as_percent_of_their_mean_size": 10.0}}}]}